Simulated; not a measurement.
{"formula": "Y2FeB10", "space_group": "Pbam", "property": "Bader charges", "method": {"name": "r²SCAN, with Bader's analysis of the density", "program": "our DFT code", "known_error": "In our tests on over 100 crystals, our DFT code's and VASP's mean charges of an element differed by 0.01 e in the median, and by about 0.3 e at most, in perchlorates, where our DFT code's match a calculation with all the electrons."}, "notes": ["A Bader charge is not an oxidation state: in a salt it's usually smaller, and in an alloy it also counts how the atoms share the space.", "Our own script averages the atoms' charges, and gives any maximum of the density on a bond between two like atoms of a non-metal or metalloid to those atoms.", "Electrons between the atoms, as in an electride, count as an atom's unless the density has a maximum there.", "The remaining notes are on the crystal's structure and ground state.", "r²SCAN puts the magnetic metals Cr, Fe and Co too low in energy beside many of their compounds, so one that has been made can seem unstable, most of all where that element is among its competing phases."], "structure": {"cell": {"a": 5.566, "b": 11.073, "c": 4.141}, "sites": [["Y", "4g", 0.2153, 0.3711, 0], ["Fe", "2b", 0, 0, 0.5], ["B", "4h", 0.0317, 0.1855, 0.5], ["B", "4h", 0.1289, 0.5391, 0.5], ["B", "4h", 0.1561, 0.6982, 0.5], ["B", "8i", 0.2037, 0.1132, 0.2014]], "relaxed_in": "r²SCAN", "starting_structure": "a calculated one from the Alexandria database"}, "values": {"mean_charges_e": {"Y": 1.94, "Fe": 0.13, "B": -0.4}, "mean_basin_volumes_Å3": {"Y": 13.9, "Fe": 10.7, "B": 8.9}}, "ground_state": {"method": "r²SCAN", "program": "our DFT code", "energy_above_hull_meV_per_atom": 18, "magnetic_order": "none"}, "run_times": {"this_property": ["Our DFT code, r²SCAN single point with Bader charges (26 atoms, 378 k-points): 23 s on 16 vCPUs (AMD EPYC)."]}}